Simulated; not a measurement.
{"formula": "Ba4CaCl10", "space_group": "R-3m", "property": "Bader charges", "method": {"name": "r²SCAN+rVV10, with Bader's analysis of the density", "program": "our DFT code", "known_error": "In our tests on over 100 crystals, our DFT code's and VASP's mean charges of an element differed by 0.01 e in the median, and by about 0.3 e at most, in perchlorates, where our DFT code's match a calculation with all the electrons."}, "notes": ["A Bader charge is not an oxidation state: in a salt it's usually smaller, and in an alloy it also counts how the atoms share the space.", "Our own script averages the atoms' charges, and gives any maximum of the density on a bond between two like atoms of a non-metal or metalloid to those atoms.", "The remaining notes are on the crystal's structure and ground state.", "The gap of a halide in r²SCAN+rVV10 is typically 25 to 35% too narrow, by our tests."], "structure": {"cell": {"a": 5.091, "c": 61.627}, "sites": [["Ba", "6c", 0, 0, 0.2013], ["Ba", "6c", 0, 0, 0.396], ["Ca", "3a", 0, 0, 0], ["Cl", "6c", 0, 0, 0.045], ["Cl", "6c", 0, 0, 0.1498], ["Cl", "6c", 0, 0, 0.2529], ["Cl", "6c", 0, 0, 0.3456], ["Cl", "6c", 0, 0, 0.4477]], "relaxed_in": "r²SCAN+rVV10", "starting_structure": "a calculated one, made by putting other elements into a structure from the Materials Project or the Crystallography Open Database and relaxing it with the learned potential PET-OMat"}, "values": {"mean_charges_e": {"Ba": 1.62, "Ca": 1.65, "Cl": -0.81}, "mean_basin_volumes_Å3": {"Ba": 26.2, "Ca": 14.2, "Cl": 32.5}}, "ground_state": {"method": "r²SCAN+rVV10", "program": "our DFT code", "energy_above_hull_meV_per_atom": 33, "magnetic_order": "none"}, "notes_on_the_results": {"notes": ["The basins leave out 4% of the cell, where the density is under 0.001 electrons per bohr³."]}, "run_times": {"this_property": ["Our DFT code, r²SCAN+rVV10 single point with Bader charges (15 atoms, 121 k-points): 12 s on 16 vCPUs (Intel Xeon)."]}}